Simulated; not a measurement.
{"film": "amorphous Ga–Zn oxide (Ga:Zn = 2:1)", "defect": "none", "method": "Plane-wave PAW DFT in VASP 6.6.1, with the potentials In_d, Ga_d_GW, Zn, O and H, at 450 eV, in a periodic amorphous cell of about 72 metal atoms, made self-consistent at the one k-point (¼, ¼, ¼). Each run begins with a rough one in PBEsol, which in a charged cell gives a BRMIX warning, as it starts from neutral atoms. Every run is a single point at a structure that r²SCAN relaxed in our DFT code, in a cell that a learned potential had quenched. r²SCAN and LAK are meta-GGAs, and HSE06 is a screened hybrid. A shift is a core electron's binding energy, as XPS sees it, less its element's mean in the perfect cell. An initial-state shift has no hole, and is that of the depth of r²SCAN's 1s level, for the metals too. A shift with the hole comes from the cost in total energy of taking an electron from one atom's O 1s, In 3d, Ga 2p or Zn 2p shell and out of the cell, while the valence electrons relax, without spin, and the atoms and the other core electrons are held. That cost less the 1s level's depth is set against its mean over eight O, or two atoms of that metal, drawn at random from the perfect cell, and the difference is added to the initial-state shift. So a cell's drawn atoms of one element have the same mean shift in every method, and the methods' agreement on the metals is partly by construction. The crystals were relaxed in r²SCAN in VASP, and then run likewise. In, Ga and Zn count as bonded to O within 2.65, 2.35 and 2.5 Å, and to H within 2.45, 2.2 and 2.25, and H to O within 1.3.", "film's_making": "The film is modelled by 8 cubic, periodic and stoichiometric cells of 168 atoms, with no surface and no hydrogen of their own. A learned potential cooled each from a melt, at 10 K/ps from 1,900 to 700 K, at no pressure. r²SCAN relaxed the cells to zero pressure, though a cube keeps a shear stress of about 1 GPa, and aged them: it put a vacancy (neutral, and +2) or a proton at each O, or a hydride beside each metal atom, relaxed, undid that and relaxed again, and kept any form that was over 0.04 eV lower with no O–O or metal–metal bond. A wider search can still find lower ones. A sputtered or ALD film isn't made so, and its structure may differ.", "known_errors": "An initial-state shift can have the wrong sign beside a defect: in our first 450 or so defects, r²SCAN's hole added 0.4 to 1.0 eV at a hydroxyl, and took 0.3 to 1.0 eV from a metal with trapped electrons, 0.2 ± 0.1 from a hydride's metal and 0.1 ± 0.2 from an O beside a vacancy. Beside a charged defect that was alone, with no free carriers, the shifts would be roughly 0.2 eV higher for each positive charge and lower for each negative one, which can be 100% of them, and that isn't added. The few drawn atoms leave the zero of the shifts with a hole unsure by about 0.04 eV, or 8% of a shift of 0.5 eV. In five defects' cells, a cutoff of 600 eV or four k-points moved r²SCAN's shifts by at most 0.01 eV, or 2% of their mean size. Between gases, such shifts were within about 5% of those of PySCF with all electrons, though each metal had only two or three gases. No larger cell was tried, and no second code has repeated a film.", "lab_check": "Against hydroxyls' measured O 1s shifts in eight crystalline hydroxides and oxyhydroxides, r²SCAN's were 14% (0.16 eV) off on average, mostly too small, which passes our bar of 25%. LAK's and HSE06's were 12% off. In amorphous InGaZnO₄, ZnGa₂O₄ and ZnAl₂O₄, seven separations of O 1s from a metal's line, less the same in that metal's own oxide, were 92% (0.23 eV) off in r²SCAN, which misses that bar, though the sources themselves scatter by 0.1 to 0.3 eV. The shifts of metal–metal bonds in GaSe and InSe had the right sign and were 33% too small, but are too few for a test. No shift at a vacancy or a hydride was checked.", "series": "XPS shifts: perfect cells of amorphous Ga–Zn oxide (Ga:Zn = 2:1)", "cell": {"name": "cell 3", "atoms": "Ga48 Zn24 O96", "side_Å": 12.69, "film's_density_g/cm³": 5.08}, "atoms": [{"line": "Ga 2p of atom 16", "neighbours": "O at 1.83, 1.86, 1.87 and 1.87 Å; nearest metal Ga at 2.91 Å", "initial-state_shift_in_r²SCAN_eV": 0.15, "shift_with_the_hole_eV": {"r²SCAN": 0.14, "LAK": 0.14, "HSE06": 0.15}}, {"line": "Ga 2p of atom 44", "neighbours": "O at 1.82, 1.84, 1.84 and 1.90 Å; nearest metal Zn at 3.05 Å", "initial-state_shift_in_r²SCAN_eV": 0.03, "shift_with_the_hole_eV": {"r²SCAN": 0.03, "LAK": 0.03, "HSE06": 0.03}}, {"line": "Zn 2p of atom 65", "neighbours": "O at 1.98, 2.00, 2.11, 2.24, 2.29 and 2.47 Å; nearest metal Zn at 2.87 Å", "initial-state_shift_in_r²SCAN_eV": 0.02, "shift_with_the_hole_eV": {"r²SCAN": 0.07, "LAK": 0.11, "HSE06": 0.08}}, {"line": "Zn 2p of atom 67", "neighbours": "O at 1.94, 1.94, 1.99 and 2.03 Å; nearest metal Ga at 2.93 Å", "initial-state_shift_in_r²SCAN_eV": -0.24, "shift_with_the_hole_eV": {"r²SCAN": -0.29, "LAK": -0.33, "HSE06": -0.3}}, {"line": "O 1s of atom 76", "neighbours_(and_how_many_O_each_metal_has)": "Ga at 1.83 Å (4 O), Ga at 1.87 Å (5 O), Zn at 1.98 Å (4 O)", "initial-state_shift_in_r²SCAN_eV": 0.05, "shift_with_the_hole_eV": {"r²SCAN": 0.07, "LAK": 0.07, "HSE06": 0.07}}, {"line": "O 1s of atom 101", "neighbours_(and_how_many_O_each_metal_has)": "Ga at 1.85 Å (4 O), Ga at 1.87 Å (4 O), Ga at 1.97 Å (5 O)", "initial-state_shift_in_r²SCAN_eV": 0.67, "shift_with_the_hole_eV": {"r²SCAN": 0.72, "LAK": 0.74, "HSE06": 0.75}}, {"line": "O 1s of atom 111", "neighbours_(and_how_many_O_each_metal_has)": "Ga at 1.88 Å (5 O), Zn at 1.98 Å (6 O), Ga at 1.99 Å (5 O), Zn at 2.13 Å (5 O)", "initial-state_shift_in_r²SCAN_eV": -0.58, "shift_with_the_hole_eV": {"r²SCAN": -0.73, "LAK": -0.77, "HSE06": -0.76}}, {"line": "O 1s of atom 115", "neighbours_(and_how_many_O_each_metal_has)": "Ga at 1.85 Å (4 O), Ga at 1.87 Å (4 O), Ga at 1.97 Å (5 O)", "initial-state_shift_in_r²SCAN_eV": 0.21, "shift_with_the_hole_eV": {"r²SCAN": 0.28, "LAK": 0.28, "HSE06": 0.29}}, {"line": "O 1s of atom 125", "neighbours_(and_how_many_O_each_metal_has)": "Ga at 1.82 Å (4 O), Ga at 1.83 Å (4 O), Zn at 2.03 Å (4 O)", "initial-state_shift_in_r²SCAN_eV": 0.0, "shift_with_the_hole_eV": {"r²SCAN": 0.04, "LAK": 0.05, "HSE06": 0.04}}, {"line": "O 1s of atom 137", "neighbours_(and_how_many_O_each_metal_has)": "Ga at 1.86 Å (4 O), Zn at 1.98 Å (4 O), Zn at 2.00 Å (5 O)", "initial-state_shift_in_r²SCAN_eV": -0.57, "shift_with_the_hole_eV": {"r²SCAN": -0.81, "LAK": -0.83, "HSE06": -0.84}}, {"line": "O 1s of atom 158", "neighbours_(and_how_many_O_each_metal_has)": "Ga at 1.86 Å (5 O), Ga at 1.87 Å (4 O), Ga at 1.94 Å (4 O)", "initial-state_shift_in_r²SCAN_eV": 0.41, "shift_with_the_hole_eV": {"r²SCAN": 0.44, "LAK": 0.46, "HSE06": 0.46}}, {"line": "O 1s of atom 167", "neighbours_(and_how_many_O_each_metal_has)": "Ga at 1.84 Å (4 O), Ga at 1.86 Å (4 O), Ga at 1.89 Å (5 O)", "initial-state_shift_in_r²SCAN_eV": 0.25, "shift_with_the_hole_eV": {"r²SCAN": 0.42, "LAK": 0.43, "HSE06": 0.43}}], "initial-state_shifts_of_all_its_atoms_in_r²SCAN_eV": {"Ga": {"atoms": 48, "standard_deviation": 0.26, "least": -0.61, "most": 0.62, "mean_by_neighbours,_where_three_or_more_have_them": {"the 37 with 4 O": 0.04, "the 11 with 5 O": -0.13}}, "Zn": {"atoms": 24, "standard_deviation": 0.36, "least": -0.54, "most": 1.2, "mean_by_neighbours,_where_three_or_more_have_them": {"the 16 with 4 O": -0.07, "the 5 with 5 O": 0.06}}, "O": {"atoms": 96, "standard_deviation": 0.43, "least": -1.1, "most": 1.07, "mean_by_neighbours,_where_three_or_more_have_them": {"the 44 with Ga2Zn": -0.06, "the 10 with Ga2Zn2": 0.01, "the 21 with Ga3": 0.34, "the 5 with Ga3Zn": 0.22, "the 7 with GaZn2": -0.56, "the 6 with GaZn3": 0.1}}}, "mean_binding_energy_of_O_1s_less_a_metal_line's,_less_the_same_in_its_crystalline_oxide_eV": {"Ga 2p, against β-Ga₂O₃": {"r²SCAN": -0.1, "LAK": -0.07, "HSE06": -0.11}, "Zn 2p, against ZnO": {"r²SCAN": -0.12, "LAK": -0.12, "HSE06": -0.08}}, "mean_seconds_for_one_hole_on_16_vCPUs,_with_the_last_two_starting_from_r²SCAN's_orbitals": {"the start in PBEsol": 268, "r²SCAN": 309, "LAK": 343, "HSE06": 2846}, "run_times": ["r²SCAN ground state, with core levels and field gradients, in VASP (168 atoms): 660 s on 16 vCPUs (Intel Xeon).", "single points with a core hole in r²SCAN, then LAK, then HSE06, in VASP, 12 runs (168 atoms): 2,268 to 4,540 s each on 16 vCPUs (AMD EPYC, Intel Xeon).", "LAK ground state, with core levels and field gradients, in VASP (168 atoms): 624 s on 16 vCPUs (AMD EPYC).", "HSE06 ground state, with core levels and field gradients, in VASP (168 atoms): 3,121 s on 16 vCPUs (AMD EPYC)."]}